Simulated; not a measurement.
{"formula": "AgAlS2", "space_group": "I-42d", "property": "the gap and the moments in HISS, a hybrid with two range separations", "method": {"name": "a middle-range hybrid, starting from the crystal as relaxed in r²SCAN", "program": "dft", "run_in": "HISS", "in_general": "HISS has exact exchange only at middle range (Lucero et al., 2012). Spin–orbit coupling and zero-point motion are left out. Allowing for those, in our tests it usually beat HSE06 in main-group semiconductors above 1.5 eV (tetrahedral ones mostly within 0.3), copper and silver halides, and wide-gap ionic crystals, though there it stays too narrow. Narrower gaps were too wide, and transition-metal oxides' by up to 3 eV. The DFT code gives the levels and the moments, and our own scripts find the band edges among them.", "caveats": ["The authors of HISS fitted its three parameters partly to the band gaps of a small set of solids, and this crystal may have been among them."]}, "notes": ["The DFT code calculated the crystal as relaxed in r²SCAN, with no atom moved, in HISS, which has exact exchange only at middle range, on PBE: at most 36%, where two electrons are 0.8 Å apart, and none where they meet or are far apart."], "structure": {"cell": {"a": 5.732, "c": 10.34}, "sites": [["Ag", "4a", 0, 0, 0], ["Al", "4b", 0, 0, 0.5], ["S", "8d", 0.2953, 0.25, 0.125]], "relaxed_in": "r²SCAN", "starting_structure": "a measured one from the Crystallography Open Database"}, "values": {"band_gap_by_HISS_in_eV": 3.74, "excess_of_the_least_direct_gap_over_the_band_gap_by_HISS_in_eV": 0}, "notes_on_the_results": {"notes": ["Band gap (HISS): 3.74 eV, direct, at Γ. The valence bands are as high at a point near k = (0.57, 0, 0), to within 0.01 eV. r²SCAN's own gap is 2.50 eV, and its least direct gap is 2.52 eV. Here k is in the reciprocal axes of the conventional cell."]}, "run_times": {"this_calculation": ["HISS single point with band energies (8 atoms, 75 k-points, bands at 5 k-points): 49 s on 16 vCPUs (Intel Xeon)."]}}